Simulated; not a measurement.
{"formula": "Cs3EuF6", "space_group": "R-3m", "property": "relaxed structure and formation energy", "method": {"name": "r²SCAN", "program": "dft", "known_error": "On oxides and halides in our tests, it missed measured formation enthalpies by 0.07 eV per atom and volumes by 1% on average. Its competing phases and elements may have used any of our builds. Put on one zero, their energies agreed within 0.13 meV per atom in nine of ten, but about one magnetic run in fifty ended in another state."}, "notes": ["A learned potential took the relaxation's first steps, and DFT finished it. No distortion of lower symmetry was looked for, except any that an order of spins or orbitals brings, so the crystal may be unstable against one.", "The hull is built from a list of measured and predicted phases of these elements, in the same method. Most of those were relaxed by a learned potential and then loosely by DFT, which in a few left the potential's cell as it was.", "A label such as Cs1 counts that element's sites, in the structure's order.", "The formation energy is relative to bcc Cs, distorted bcc Eu (antiferromagnetic in r²SCAN) and F₂ molecules.", "r²SCAN puts Eu's filled 4f levels too high, which narrows the gap of a compound of divalent Eu or closes it, and its volume can be 5% too small. It also binds trivalent Eu too weakly, by about 0.6 eV for each Eu atom beyond its usual error, in our test against measurement.", "Beside the open 4f shell of trivalent Ce, Eu or Yb, the gap in r²SCAN usually opens at the 4f levels, and was 4 to 8 times too narrow in our tests on five oxides.", "r²SCAN can choose the wrong magnetic order, or give one to a crystal that really has none."], "caution": "Some of these results are doubtful; see the notes after them.", "values": {"formation_energy_eV_per_atom": -3.336, "energy_above_hull_meV_per_atom": 20, "cohesive_energy_eV_per_atom": 4.29, "band_gap_eV": 1.0, "gap_is_direct": false, "least_direct_gap_eV": 1.01, "density_g_per_cm3": 4.23, "volume_Å3_per_atom": 26.08, "magnetic_order": "ferromagnetic", "kind_of_order_is_decided_in_this_method": false, "net_moment_μB_per_formula_unit": 6.0, "dimensions_of_bonding": 3, "is_polar": false, "nearest_neighbours_Å": {"Eu–F": 2.23, "Cs–F": 2.92}, "neighbours": {"Cs1": "6 F at 2.92 Å", "Cs2": "9 F (3 at 3.01 and 6 at 3.38 Å)", "Eu": "6 F at 2.23 Å [EuF₆ octahedron, angles 86 to 94°]", "F": "1 Eu at 2.23 Å and 4 Cs (1 at 2.92, 1 at 3.01 and 2 at 3.38 Å)"}, "lowest_mixture_of_other_formulas": [{"formula": "Cs2EuF5", "space_group": "C2/m", "share_of_atoms": 0.8, "formation_energy_eV_per_atom": -3.465, "structure_is_by_analogy": true}, {"formula": "CsF", "space_group": "Fm-3m", "share_of_atoms": 0.2, "formation_energy_eV_per_atom": -2.856, "structure_is_from": "the Materials Project"}], "energy_above_that_mixture_meV_per_atom": 7}, "structure": {"cell": {"a": 6.747, "c": 19.846}, "sites": [["Cs", "3a", 0, 0, 0], ["Cs", "6c", 0, 0, 0.2187], ["Eu", "3b", 0, 0, 0.5], ["F", "18h", 0.1608, 0.8392, 0.5603]], "relaxed_in": "r²SCAN", "before_relaxation": {"source": "a guess, made by putting other elements into another crystal's structure, and relaxing or resizing it with learned potentials", "space_group": "Fm-3m", "cell": {"a": 10.008}, "sites": [["Cs", "4a", 0, 0, 0], ["Cs", "8c", 0.25, 0.25, 0.25], ["Eu", "4b", 0.5, 0.5, 0.5], ["F", "24e", 0.2782, 0, 0]]}}, "notes_on_the_results": {"notes": ["The lowest orders that were compared lie within 1 meV per magnetic atom of each other, so in this method the crystal would order only below about 10 K, if at all, unless other pairs of spins couple more strongly.", "The crystal's relaxation moved far from the starting structure.", "The crystal's relaxation began in space group Fm-3m with 10 atoms in the primitive cell, and didn't keep that symmetry.", "The crystal lies 20 meV per atom above another structure of this formula, one built by analogy in space group P2_1/c. That structure has a formation energy of −3.356 eV per atom and 24.4 Å³ per atom, and is listed with 20 atoms in its primitive cell. On its own mesh of k-points, that structure's gap is 1.0 eV in r²SCAN (a full calculation may find another magnetic order, and a gap that differs by about 1 eV).", "Its Eu has a moment of about 6 μB, which marks it as trivalent, or nearly so. The real trivalent ion has no moment in its ground state, since its orbital moment, which is left out here, cancels its spin. r²SCAN also puts its one empty majority-spin 4f level at or just above the Fermi level, which closes any real gap or makes it far too narrow.", "The magnetic order is undecided, since the lowest states are too close to rank with confidence.", "The starting structure's symmetry leaves electrons in a partly filled degenerate level, so strains that split it were tried too, and led to this state.", "Spin–orbit coupling, which the search of orders leaves out, splits an f shell's levels by itself, so the real crystal may gain nothing by distorting.", "The band gap is indirect, from the zone-boundary point k = (0, 0.5, 1) to the zone-boundary point k = (0, 0, 1.5). Both edges of the gap belong to the majority spin. The least direct gap within one spin lies at the zone-boundary point k = (0, 0, 1.5). Here k is in the reciprocal axes of the conventional cell."]}, "run_times": {"relaxation_and_ground_state": ["The learned potential PET-OMat, first guess at the structure, which DFT may not use (10 atoms): 8 s on 4 vCPUs (AMD EPYC).", "r²SCAN single point, 7 runs (spin-polarised): from 13 s (10 atoms, 4×4×4 k-mesh, light settings) to 56 s (20 atoms, 32 k-points, light settings) on 4 vCPUs, summing to 3.1 min.", "r²SCAN relaxation (10 atoms, 6×6×6 k-mesh, spin-polarised, 5 steps): 22 s on 16 vCPUs (AMD EPYC).", "r²SCAN single point, 5 runs (spin-polarised): from 15 s (10 atoms, 4×4×4 k-mesh, light settings) to 35 s (10 atoms, 200 k-points) on 4 vCPUs, summing to 1.9 min.", "r²SCAN single point, 4 runs (20 atoms, spin-polarised): from 11 s (100 k-points) to 29 s (72 k-points) on 16 vCPUs (Intel Xeon), summing to 70 s.", "r²SCAN relaxation, 4 runs (spin-polarised): from 11 s (10 atoms, 108 k-points, 2 steps) to 42 s (20 atoms, 32 k-points, 9 steps) on 16 vCPUs (Intel Xeon), summing to 92 s.", "r²SCAN single point with band energies, 2 runs (10 atoms, 200 k-points, spin-polarised): 9 s (bands at 53 k-points) and 13 s (bands at 65 k-points) on 16 vCPUs.", "Together these used 76 vCPU-minutes."]}}